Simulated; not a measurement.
{"title": "Ligand's removal by a reducing agent's fragment, on bare Ta(110): first SiMe₃Cl dissociates at its bond to Cl; and in this step the two parts join again and leave", "sort": "ligand's removal by a reducing agent's fragment", "process": "Steps of this sort occur in the reducing step of a metal's deposition. These molecules and this surface are one of many combinations that were calculated for comparison, and need not be a working process.", "equation": "Cl* + SiMe₃* → SiMe₃Cl", "notation": "A star marks what is bound to the surface. Me is methyl.", "surface": "bare Ta(110), carrying the product of SiMe₃Cl → SiMe₃* + Cl*. Its Si atom is bonded to three Ta of the face's own", "molecules": ["SiMe₃Cl, chlorotrimethylsilane"], "series": [{"series": "on several surfaces: first SiMe₃Cl dissociates at its bond to Cl; and in this step the two parts join again and leave", "what_changes": "the surface", "here": "bare Ta(110)"}, {"series": "on bare Ta(110): first SiMe₃L dissociates at its bond to L; and in this step the two parts join again and leave", "what_changes": "the ligand L", "here": "Cl"}, {"series": "on bare Ta(110): first a precursor of Si dissociates at its bond to Cl; and in this step the two parts join again and leave", "what_changes": "the rest of the precursor", "here": "SiMe₃Cl"}], "method": {"slab": "The slab was cut from the bulk crystal, with 4 atomic layers. The lowest 2 are held at the bulk's places. The cell has r²SCAN+rVV10's own lattice constants. For this record DFT relaxed all but the 32 held atoms of the slab's 78 (Ta₆₄SiC₃H₉Cl), in a periodic cell of 11.41 by 11.41 Å at 109° (1.23 nm²) that is 25 Å high.", "dft": "Plane-wave PAW DFT in our DFT code, with a cutoff of 510 eV (around which the plane waves fade out), a 3×3 mesh of k-points shifted from Γ by 0.5 and 0.5 of a step, Gaussian smearing of 0.2 eV and a dipole correction. Each gas is one molecule in a box, at the same cutoff. Structures were converged on r²SCAN+rVV10's own forces, to 0.03 eV/Å unless a doubt says otherwise, by our optimiser, in which a learned potential only chooses the next point. Each energy is then a single point with a search for lower electronic states, magnetic ones included. The values in rev-vdW-DF2 and RPBE are such single points on r²SCAN+rVV10's structures, and not those methods' own minima or saddles. RPBE has no dispersion term, so can put a state that dispersion binds, as it does a large adsorbed molecule, far too high.", "search": "Paths were searched with the potential PET-MAD (PET-MAD-S 1.6, learned from r²SCAN without spin), with D3(BJ) added. From 1 choice of reacting atoms it relaxed 160 poses with the bonds half made, tried to climb from 2 of them to saddles, and drove the bonds from 20 other starts, and found 20 paths, repeats included. A second learned potential made 65 further searches for saddles. One of the lowest paths was then tried in DFT. Each saddle has a negative curvature in DFT, and was followed down on both sides. A lower path, or another reaction altogether, may exist.", "zero_point_terms": "They are harmonic, from the vibrations of 20 atoms at and around the reacting bonds, with all the others held. Each is for r²SCAN+rVV10's own states, and needn't suit a method whose value is between others.", "warnings": "The optimiser's points go through the program's interface for dynamics, which can warn of a trajectory's energy whenever the search jumps to an unrelated structure. A real change of electronic state at a given structure shows against its single point, and is then listed as a doubt."}, "known_errors": ["This sort of step hasn't been checked against measurements. Where 17 of our saddles' energies from the gas were set against experiments, mostly for small molecules on silicon and metals, r²SCAN+rVV10 was off by 0.38 eV on average (70% of their mean size), and too low in 16. On the same structures the error was 0.30 eV (55%) in rev-vdW-DF2, 0.28 eV (51%) in RPBE.", "In 97 random steps of this kind, searched with one potential, a second search with twice the tries found a path more than 0.1 eV lower, or one with no barrier, in 16, where barriers averaged 0.9 eV. Three slower ones hadn't ended, and neither search can find a mechanism that wasn't among its routes.", "On our structures, mostly of non-metals, VASP's single points repeated 133 of r²SCAN+rVV10's barriers to 0.008 eV on average (1% of their mean size), and 159 reaction energies to 0.012 eV (1%). A finer k-mesh moved such values by under 0.01 eV on average (under 1%), and by 0.17 eV at most.", "Energies are electronic ones, extrapolated to no smearing, with no zero-point, thermal or entropy terms and no spin–orbit coupling. They hold for this slab and coverage, and the slab's size wasn't varied for this case."], "reacting_bonds": {"site_and_mechanism": "from neighbouring sites", "bonds_to_form": ["Si65–Cl78"], "bonds_free_to_break_or_stay": ["Si65–Ta49", "Si65–Ta50", "Si65–Ta54", "Cl78–Ta51", "Cl78–Ta62", "Cl78–Ta63", "C66–Ta54", "C70–Ta49"]}, "outcome": "One saddle was found on the path. The path's largest rise is from the surface before the step to the products apart.", "values": [{"quantity": "barrier", "definition": "The energy of the saddle less that of the surface before the step.", "eV": {"r²SCAN+rVV10": 2.34, "rev-vdW-DF2": 1.98, "RPBE": 1.69}, "agreement": "The slab's 2 methods with dispersion span 0.36 eV, or 15% of r²SCAN+rVV10's value.", "zero_point_term_to_add_eV": {"r²SCAN+rVV10": 0.03}}, {"quantity": "reverse barrier", "definition": "The energy of the saddle less that of the path's end.", "eV": {"r²SCAN+rVV10": 0.2, "rev-vdW-DF2": 0.13, "RPBE": 0.23}, "agreement": "The slab's 2 methods with dispersion span 0.07 eV, or 35% of r²SCAN+rVV10's value.", "zero_point_term_to_add_eV": {"r²SCAN+rVV10": -0.01}}, {"quantity": "largest rise", "definition": "Each method's own largest rise from one state to a later one, between the reactants and the products, among the states that it calculated. In r²SCAN+rVV10 it's from the surface before the step to the products apart.", "eV": {"r²SCAN+rVV10": 3.05, "rev-vdW-DF2": 2.49, "RPBE": 1.69}, "agreement": "The slab's 2 methods with dispersion span 0.56 eV, or 18% of r²SCAN+rVV10's value.", "zero_point_term_to_add_eV": {"r²SCAN+rVV10": 0.03}}, {"quantity": "reaction energy", "definition": "The energy of the products apart less that of the surface before the step. It's negative where the step releases energy. The surface after was relaxed from this path's end, and may not be in its lowest form.", "eV": {"r²SCAN+rVV10": 3.05, "rev-vdW-DF2": 2.49, "RPBE": 1.15}, "agreement": "The slab's 2 methods with dispersion agree on the sign, and span 0.56 eV, or 18% of r²SCAN+rVV10's value. RPBE, without dispersion, has the same sign as r²SCAN+rVV10.", "zero_point_term_to_add_eV": {"r²SCAN+rVV10": 0.03}}, {"quantity": "reaction energy before anything leaves", "definition": "The energy of the path's end less that of the surface before the step.", "eV": {"r²SCAN+rVV10": 2.14, "rev-vdW-DF2": 1.86, "RPBE": 1.46}, "agreement": "The slab's 2 methods with dispersion agree on the sign, and span 0.28 eV, or 13% of r²SCAN+rVV10's value. RPBE, without dispersion, has the same sign as r²SCAN+rVV10.", "zero_point_term_to_add_eV": {"r²SCAN+rVV10": 0.04}}, {"quantity": "desorption energy of what leaves", "definition": "The energy of the products apart less that of the path's end. It includes the surface's relaxation afterwards, and no barrier to it was searched for.", "eV": {"r²SCAN+rVV10": 0.91, "rev-vdW-DF2": 0.63, "RPBE": -0.32}, "agreement": "The slab's 2 methods with dispersion agree on the sign, and span 0.28 eV, or 31% of r²SCAN+rVV10's value. RPBE, without dispersion, has the opposite sign to r²SCAN+rVV10.", "zero_point_term_to_add_eV": {"r²SCAN+rVV10": -0.01}}], "rate_constants": {"about": "log₁₀ of rates in s⁻¹ over one saddle at one site, by harmonic transition-state theory. Each takes its method's energies, and r²SCAN+rVV10's quantum vibrations of the atoms that the zero-point terms cover, with those under 50 cm⁻¹ raised to that. The spread is that of the methods with dispersion. It isn't the whole error, since tunnelling, other paths, anharmonic motion and the other atoms' entropy are left out. None is given where a barrier is too low for the theory, or from a molecule that the method binds by under 3kT. They haven't been checked against measurements, and aren't rates of growth or etching.", "tables": [{"of": "From the surface before the step over the saddle. The products lie above this saddle, so the whole step can be far slower.", "rates": [{"celsius": 100, "log10_per_second": {"r²SCAN+rVV10": -18.5, "rev-vdW-DF2": -13.8, "RPBE": -9.8}, "spread_in_decades": 4.7}, {"celsius": 200, "log10_per_second": {"r²SCAN+rVV10": -11.7, "rev-vdW-DF2": -8.0, "RPBE": -4.9}, "spread_in_decades": 3.7}, {"celsius": 300, "log10_per_second": {"r²SCAN+rVV10": -7.3, "rev-vdW-DF2": -4.2, "RPBE": -1.6}, "spread_in_decades": 3.1}, {"celsius": 400, "log10_per_second": {"r²SCAN+rVV10": -4.2, "rev-vdW-DF2": -1.5, "RPBE": 0.7}, "spread_in_decades": 2.7}]}, {"of": "Backwards from the path's end over the saddle. The molecule can desorb instead, so this doesn't rank gases by how readily they react.", "rates": [{"celsius": 100, "log10_per_second": {"r²SCAN+rVV10": 9.6, "rev-vdW-DF2": 10.6, "RPBE": null}, "spread_in_decades": 1.0}, {"celsius": 200, "log10_per_second": {"r²SCAN+rVV10": 10.2, "rev-vdW-DF2": 11.0, "RPBE": null}, "spread_in_decades": 0.8}, {"celsius": 300, "log10_per_second": {"r²SCAN+rVV10": 10.5, "rev-vdW-DF2": 11.2, "RPBE": null}, "spread_in_decades": 0.7}, {"celsius": 400, "log10_per_second": {"r²SCAN+rVV10": 10.8, "rev-vdW-DF2": 11.3, "RPBE": null}, "spread_in_decades": 0.5}]}]}, "notes": ["A separate search over sites and conformers found no product of this equation alone that lies more than 0.05 eV below this path's.", "rev-vdW-DF2's values are less sure, since the program warned of the path's end (density in vacuum).", "RPBE's values are less sure, since the program warned of the path's end (density in vacuum)."], "states": {"about": "All of these are r²SCAN+rVV10's, unless a key names another method. An atom's number is its place in the cell, and a bonded neighbour is any atom within about 1.3 times the sum of the covalent radii, which at a saddle can be a mere contact. Energies count from the surface before the step, with any arriving gas far away. An imaginary wavenumber is from DFT's curvature along a direction that the optimiser's model gave, so its size is a lower limit. Where a molecule has no bound empty level, its LUMO is a state of its box. A d band's centre is taken from 10 eV below the Fermi level to 5 eV above. The dipole is the whole cell's, and is positive where its positive end is on top.", "in_order": [{"state": "the surface before the step", "is": "a minimum", "energy_eV": 0.0, "lengths_Å": {"Si65–Cl78": 4.41, "Si65–Ta49": 2.78, "Si65–Ta50": 2.75, "Si65–Ta54": 2.78, "Cl78–Ta51": 2.54, "Cl78–Ta62": 2.54, "Cl78–Ta63": 2.67, "C66–Ta54": 2.67, "C70–Ta49": 2.67}, "bonded_neighbours_Å": {"Ta49": "H71 2.18, C70 2.67, Si65 2.78, 10 Ta at 2.79 to 3.35", "Ta50": "Si65 2.75, 10 Ta at 2.79 to 3.29", "Ta51": "Cl78 2.54, 10 Ta at 2.78 to 3.48", "Ta54": "H68 2.18, C66 2.67, Si65 2.78, 10 Ta at 2.79 to 3.35", "Ta62": "Cl78 2.54, 10 Ta at 2.78 to 3.48", "Ta63": "Cl78 2.67, 10 Ta at 2.80 to 3.28", "Si65": "C74 1.89, C70 1.93, C66 1.93, Ta50 2.75, Ta54 2.78, Ta49 2.78", "C66": "H69 1.09, H67 1.09, H68 1.12, Si65 1.93, Ta54 2.67", "C70": "H73 1.09, H72 1.09, H71 1.12, Si65 1.93, Ta49 2.67", "Cl78": "Ta51 2.54, Ta62 2.54, Ta63 2.67"}, "bader_charges_e": {"Ta49": 0.17, "Ta50": 0.14, "Ta51": 0.06, "Ta54": 0.17, "Ta62": 0.06, "Ta63": 0.09, "Si65": 1.66, "C66": -0.77, "C70": -0.77, "Cl78": -0.74}, "work_function_eV": 4.1, "d_band_centres_from_the_fermi_level_eV": {"Ta49": 0.53, "Ta50": 0.38, "Ta51": 0.55, "Ta54": 0.53, "Ta62": 0.55, "Ta63": 0.68}, "dipole_e_Å": 0.63}, {"state": "the path's start", "is": "a minimum", "energy_eV": 0.0, "lengths_Å": {"Si65–Cl78": 4.42, "Si65–Ta49": 2.78, "Si65–Ta50": 2.74, "Si65–Ta54": 2.78, "Cl78–Ta51": 2.54, "Cl78–Ta62": 2.54, "Cl78–Ta63": 2.67, "C66–Ta54": 2.67, "C70–Ta49": 2.67}}, {"state": "the saddle", "is": "a saddle", "energy_eV": 2.34, "lengths_Å": {"Si65–Cl78": 2.5, "Si65–Ta49": 4.57, "Si65–Ta50": 3.6, "Si65–Ta54": 4.57, "Cl78–Ta51": 2.61, "Cl78–Ta62": 2.61, "Cl78–Ta63": 3.53, "C66–Ta54": 3.94, "C70–Ta49": 3.93}, "angles_deg": {"Ta49–Si65–Cl78": 80, "Ta50–Si65–Cl78": 47, "Ta54–Si65–Cl78": 80, "Ta51–Cl78–Si65": 131, "Ta62–Cl78–Si65": 132, "Ta63–Cl78–Si65": 170}, "imaginary_wavenumber_per_cm": 144, "bonded_neighbours_Å": {"Ta49": "10 Ta at 2.78 to 3.29", "Ta50": "Cl78 2.65, 10 Ta at 2.78 to 3.30", "Ta51": "Cl78 2.61, 10 Ta at 2.79 to 3.43", "Ta54": "10 Ta at 2.78 to 3.30", "Ta62": "Cl78 2.61, 10 Ta at 2.79 to 3.43", "Ta63": "10 Ta at 2.77 to 3.30", "Si65": "C66 1.85, C70 1.85, C74 1.86, Cl78 2.50", "C66": "H68 1.09, H69 1.09, H67 1.10, Si65 1.85", "C70": "H71 1.09, H73 1.09, H72 1.10, Si65 1.85", "Cl78": "Si65 2.50, Ta51 2.61, Ta62 2.61, Ta50 2.65"}, "bader_charges_e": {"Ta49": -0.13, "Ta50": 0.03, "Ta51": 0.02, "Ta54": -0.14, "Ta62": 0.02, "Ta63": -0.09, "Si65": 2.65, "C66": -0.81, "C70": -0.81, "Cl78": -0.83}, "work_function_eV": 3.75, "dipole_e_Å": 0.88, "other_bonds_since_the_reactants": "Ta49–H71 and Ta54–H68 parted"}, {"state": "the path's end", "is": "a minimum", "energy_eV": 2.14, "lengths_Å": {"Si65–Cl78": 2.25, "Si65–Ta49": 5.45, "Si65–Ta50": 4.16, "Si65–Ta54": 5.44, "Cl78–Ta51": 2.66, "Cl78–Ta62": 2.67, "Cl78–Ta63": 3.56, "C66–Ta54": 4.71, "C70–Ta49": 4.68}, "bonded_neighbours_Å": {"Ta49": "10 Ta at 2.78 to 3.30", "Ta50": "Cl78 2.68, 10 Ta at 2.78 to 3.30", "Ta51": "Cl78 2.66, 10 Ta at 2.77 to 3.49", "Ta54": "10 Ta at 2.78 to 3.30", "Ta62": "Cl78 2.67, 10 Ta at 2.77 to 3.49", "Ta63": "10 Ta at 2.77 to 3.29", "Si65": "C70 1.84, C66 1.84, C74 1.85, Cl78 2.25", "C66": "H68 1.09, H69 1.09, H67 1.09, Si65 1.84", "C70": "H71 1.09, H73 1.09, H72 1.09, Si65 1.84", "Cl78": "Si65 2.25, Ta51 2.66, Ta62 2.67, Ta50 2.68"}, "bader_charges_e": {"Ta49": -0.16, "Ta50": 0.0, "Ta51": -0.04, "Ta54": -0.16, "Ta62": -0.04, "Ta63": -0.11, "Si65": 2.88, "C66": -0.83, "C70": -0.83, "Cl78": -0.91}, "work_function_eV": 3.39, "dipole_e_Å": 1.12, "other_bonds_since_the_reactants": "Ta50–Cl78 formed, and Ta49–H71 and Ta54–H68 parted"}, {"state": "the surface after the step", "is": "a minimum", "bonded_neighbours_Å": {"Ta49": "10 Ta at 2.78 to 3.29", "Ta50": "10 Ta at 2.78 to 3.29", "Ta51": "10 Ta at 2.78 to 3.30", "Ta54": "10 Ta at 2.78 to 3.29", "Ta62": "10 Ta at 2.78 to 3.30", "Ta63": "10 Ta at 2.78 to 3.29"}, "bader_charges_e": {"Ta49": -0.13, "Ta50": -0.13, "Ta51": -0.13, "Ta54": -0.13, "Ta62": -0.13, "Ta63": -0.13}, "work_function_eV": 4.98, "dipole_e_Å": 0.04}, {"state": "the leaving gas", "is": "a molecule of SiC₃H₉Cl", "lengths_Å": {"Si65–Cl78": 2.08}, "bonded_neighbours_Å": {"Si65": "C70 1.86, C66 1.86, C74 1.86, Cl78 2.08", "C66": "H68 1.09, H69 1.09, H67 1.09, Si65 1.86", "C70": "H72 1.09, H73 1.09, H71 1.09, Si65 1.86", "Cl78": "Si65 2.08"}, "bader_charges_e": {"Si65": 2.96, "C66": -0.75, "C70": -0.75, "Cl78": -0.81}, "homo_lumo_gap_eV": {"r²SCAN+rVV10": 7.09}}]}, "structures": {"about": "Positions in Å of the reacting groups and the atoms that hold them, with the vacuum along +z. The slab is periodic in its plane, so two bonded atoms may be printed a cell apart. The minima and saddles are r²SCAN+rVV10's.", "the path's start": "Ta49 3.80 5.38 13.05; Ta50 2.92 8.02 12.91; Ta51 1.95 10.84 12.93; Ta54 5.71 8.07 13.05; Ta62 -0.06 8.00 12.93; Ta63 -1.00 10.79 12.91; Si65 4.19 7.12 15.18; C66 5.93 7.77 15.69; H67 6.43 6.98 16.26; H68 6.72 8.10 14.97; H69 5.79 8.64 16.34; C70 4.16 5.27 15.69; H71 4.11 4.41 14.97; H72 5.07 5.06 16.26; H73 3.29 5.11 16.33; C74 3.06 7.92 16.47; H75 3.06 9.01 16.39; H76 2.04 7.56 16.39; H77 3.44 7.65 17.47; Cl78 0.60 9.66 14.73", "the saddle": "Ta49 3.83 5.37 12.90; Ta50 2.94 8.01 12.91; Ta51 1.91 10.83 12.92; Ta54 5.72 8.05 12.89; Ta62 -0.07 8.03 12.92; Ta63 -1.00 10.79 12.88; Si65 2.92 8.03 16.50; C66 4.60 8.80 16.60; H67 4.89 8.84 17.66; H68 5.35 8.23 16.05; H69 4.61 9.82 16.21; C70 2.81 6.18 16.60; H71 3.62 5.69 16.05; H72 2.87 5.91 17.66; H73 1.86 5.81 16.21; C74 1.81 8.80 17.78; H75 1.78 9.88 17.70; H76 0.79 8.42 17.71; H77 2.19 8.54 18.78; Cl78 1.42 9.08 14.80", "the path's end": "Ta49 3.82 5.38 12.89; Ta50 2.92 8.02 12.89; Ta51 1.93 10.86 12.92; Ta54 5.71 8.05 12.89; Ta62 -0.09 8.01 12.92; Ta63 -1.01 10.80 12.88; Si65 2.11 8.62 16.93; C66 3.78 9.38 16.98; H67 4.20 9.30 17.98; H68 4.46 8.89 16.28; H69 3.75 10.44 16.71; C70 2.03 6.78 16.98; H71 2.75 6.34 16.29; H72 2.26 6.43 17.99; H73 1.03 6.42 16.71; C74 0.80 9.51 17.89; H75 0.80 10.57 17.66; H76 -0.19 9.11 17.66; H77 0.98 9.38 18.96; Cl78 1.42 9.08 14.84"}, "run_times": ["search for the lowest product with the learned potential PET-MAD and D3(BJ), 2 runs (78 atoms): 117 to 176 s each on 16 vCPUs (AMD EPYC).", "first guesses at the step's saddles with the learned potential PET-MAD and D3(BJ), 2 runs (78 atoms): 166 to 194 s each on 16 vCPUs (AMD EPYC, Intel Xeon).", "relaxations with a learned potential, and not DFT, 2 runs (64 to 78 atoms): 5 to 58 s each on one shared H100.", "checks of the proposed structures with the learned potential PET-MAD and D3(BJ), 2 runs (78 atoms): 12 to 56 s each on 8 vCPUs (AMD EPYC).", "r²SCAN+rVV10 relaxation in our DFT code, with the learned potential PET-MAD choosing the steps, 9 runs (64 to 78 atoms): 187 to 1,305 s each on 16 vCPUs (AMD EPYC, Intel Xeon).", "r²SCAN+rVV10 single point in our DFT code, with a search for lower electronic states, 12 runs (64 to 78 atoms): 1,110 to 5,566 s each on 16 vCPUs (AMD EPYC, Intel Xeon).", "r²SCAN+rVV10 relaxation of a molecule in our DFT code, with the learned potential PET-MAD choosing the steps, 3 runs (14 atoms): 22 to 39 s each on 8 vCPUs (AMD EPYC).", "r²SCAN+rVV10 single point of a molecule in our DFT code, with a search for lower electronic states, 3 runs (14 atoms): 30 to 59 s each on 8 vCPUs (AMD EPYC, AMD EPYC 9755).", "search for the step's paths with the learned potential PET-MAD and D3(BJ) (78 atoms): 754 s on 16 vCPUs (AMD EPYC).", "searches for saddles and their ends with a learned potential, and not DFT, 2 runs (78 atoms): 4 to 33 s each on one shared H100.", "r²SCAN+rVV10 search for saddles and their ends in our DFT code, with the learned potential PET-MAD choosing the steps (78 atoms): 27,583 s on 16 vCPUs (Intel Xeon).", "rev-vdW-DF2 single point of a molecule in our DFT code, with a search for lower electronic states (14 atoms): 25 s on 8 vCPUs (AMD EPYC).", "RPBE single point of a molecule in our DFT code, with a search for lower electronic states (14 atoms): 15 s on 8 vCPUs (AMD EPYC).", "rev-vdW-DF2 single point in our DFT code, with a search for lower electronic states (78 atoms): 1,397 s on 16 vCPUs (Intel Xeon).", "RPBE single point in our DFT code, with a search for lower electronic states (78 atoms): 1,999 s on 16 vCPUs (Intel Xeon).", "rev-vdW-DF2 single points on 3 structures in our DFT code, with a search for lower electronic states (78 atoms): 3,391 s on 16 vCPUs (Intel Xeon).", "RPBE single points on 3 structures in our DFT code, with a search for lower electronic states (78 atoms): 2,202 s on 16 vCPUs (Intel Xeon).", "r²SCAN+rVV10 force constants by finite differences in our DFT code, 4 runs (64 to 78 atoms): 2,091 to 12,384 s each on 16 vCPUs (AMD EPYC, AMD EPYC 9755, Intel Xeon 6975P-C).", "r²SCAN+rVV10 force constants by finite differences in our DFT code (14 atoms): 512 s on 8 vCPUs (AMD EPYC 9755)."]}